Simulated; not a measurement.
{"formula": "Sr2NpZrO6", "space_group": "C2/m", "property": "orbital make-up of the electronic states", "method": {"name": "r²SCAN+U (U = 1 eV on Np), with Löwdin's projections of the states", "program": "dft", "known_error": "We haven't tested it with a U on an f shell, and without a U another choice of orbitals often changes a share by 10 to 60% of itself, and typically moves a centre by 0.1 eV, or by 0.3 for an early metal's d and 0.7 for a metal's p."}, "notes": ["The DFT code projects the states on free atoms' orbitals, made orthogonal by Löwdin's method, and our own script averages over energy, so counts and shares are approximate.", "A shell's centre is the mean energy of the middle 80% of its filled states, over all its element's atoms, and its marks are the means around their 10% and 90% points. Its count includes its share of the bonds, so a formally empty shell has one too.", "What a shell has below the lowest energy that is counted, as in the 2s bands of N, O and F, is left out, so its count can be short.", "Energies are from the valence-band top, and states are counted down to −12 eV. A shell may have gaps between its marks, so its centre is a mean and needn't be a level. Weight in a distant band can pull a mark far out, and the centre too.", "The U lowers the filled states of the shell that it acts on and raises the empty ones, so these figures depend on its size.", "In reality the 5f states of Np are much changed by spin–orbit coupling and by correlation, which are left out, so their figures are only a rough guide.", "The shares of the highest filled and the lowest empty state are means over any states that are degenerate with them. Those within 0.3 eV can differ, since a flatter band nearby can outweigh that state.", "The rest of the states lies in shells that aren't named, such as most elements' outer s, or in no orbital, as between the atoms. Most metals' empty p shells aren't projected on, so their neighbours' counts and shares take in part of that weight.", "The empty d shell of Sr is projected on for the shares, and not for the counts.", "The d shells of Sr and Np are wide enough to take in part of the neighbours' states, so their weight in the filled states can be too high.", "The remaining notes are on the crystal's structure and ground state.", "The ground state's moments on neptunium are the spins alone, without the orbital moments that spin–orbit coupling brings. The real moments on neptunium, and their order, may be quite different, or they may vanish.", "With spin–orbit coupling a gap in r²SCAN+U is usually too narrow, so it needn't be nearer the real one than the gap without.", "r²SCAN+U can choose the wrong magnetic order, or give one to a crystal that really has none."], "caution": "The crystal's structure or ground state is in some doubt; see the notes after the results.", "values": {"filled_shells": {"Np 6d": {"electrons_per_atom": 1.5, "centre_eV": -4.04, "lower_mark_eV": -4.9, "upper_mark_eV": -2.8}, "Np 5f": {"electrons_per_atom": 3.8, "centre_eV": -0.87, "lower_mark_eV": -3.3, "upper_mark_eV": -0.1}, "Zr 4d": {"electrons_per_atom": 1.8, "centre_eV": -4.19, "lower_mark_eV": -4.9, "upper_mark_eV": -2.9}, "O 2p": {"electrons_per_atom": 5.0, "centre_eV": -3.17, "lower_mark_eV": -4.6, "upper_mark_eV": -2.0}}, "shares_within_0.3_eV_of_the_valence_band_top_percent": {"Np 5f": 83, "O 2p": 14, "Zr 4d": 1, "Sr 4d": 1, "the rest": 1}, "shares_within_0.3_eV_of_the_conduction_band_bottom_percent": {"Np 5f": 84, "O 2p": 6, "Zr 4d": 5, "Sr 4d": 3, "the rest": 2}, "shares_of_the_highest_filled_state_percent": {"Np 5f": 78, "O 2p": 20, "Sr 4d": 1, "the rest": 1}, "shares_of_the_lowest_empty_state_percent": {"Np 5f": 77, "Zr 4d": 9, "O 2p": 7, "Sr 4d": 4, "Np 6d": 1, "the rest": 2}}, "structure": {"cell": {"a": 10.244, "b": 5.972, "c": 5.982, "beta": 125.05}, "sites": [["Sr", "4i", 0.2485, 0, 0.7308], ["Np", "2a", 0, 0, 0], ["Zr", "2d", 0, 0.5, 0.5], ["O", "4i", 0.2587, 0, 0.158], ["O", "8j", 0.0572, 0.2559, 0.3162]], "relaxed_in": "r²SCAN+U (U = 1 eV on Np)", "starting_structure": "a calculated one from the Open Quantum Materials Database"}, "ground_state": {"method": "r²SCAN+U", "program": "dft", "energy_above_hull_meV_per_atom": 26, "magnetic_order": "antiferromagnetic"}, "notes_on_the_results": {"notes": ["The remaining notes are on the crystal's structure and ground state.", "The electrons with a U may settle in several states, and this is the lowest that a search found in this cell."]}, "run_times": {"this_property": ["r²SCAN+U single point with density of states, 2 runs (20 atoms, 75 k-points, 864-point k-mesh for the density of states, spin-polarised): 79 s to 2.0 min each on 16 vCPUs (AMD EPYC).", "Of these, the runs added for the analysis of the shells (methods run: r²SCAN+U) used 21 vCPU-minutes.", "Of these, the runs added for the analysis of the band edges (methods run: r²SCAN+U) used 31 vCPU-minutes.", "A calculation may also rest on runs that weren't added for it."]}}